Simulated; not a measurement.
{"formula": "Pd5PtZn4", "space_group": "P4/mmm", "property": "electric field gradients and quadrupole couplings", "method": {"name": "r²SCAN", "program": "our DFT code", "known_error": "These runs use's own PAW data, which differ from the ground state's."}, "notes": ["The gradients are for atoms at rest. Vzz is the tensor's principal value of largest size. A coupling is the size of eQVzz/h, for the isotope's tabulated quadrupole moment Q (Stone, IAEA, INDC(NDS)-0833, 2021). A site's number counts its element's sites in the structure's order.", "Spin–orbit coupling is left out, which can move the gradients at and beside Pt. In our tests it moved some heavy elements' by next to nothing, and Bi's in Bi₂Se₃ by over half.", "We haven't compared a gradient at Pt with measurement, so the known error doesn't cover it."], "structure": {"cell": {"a": 2.863, "c": 17.246}, "sites": [["Pd", "1a", 0, 0, 0], ["Pd", "2g", 0, 0, 0.1959], ["Pd", "2g", 0, 0, 0.3873], ["Pt", "1d", 0.5, 0.5, 0.5], ["Zn", "2h", 0.5, 0.5, 0.0983], ["Zn", "2h", 0.5, 0.5, 0.2946]], "relaxed_in": "r²SCAN", "starting_structure": "a calculated one from the Alexandria database"}, "values": {"sites": {"Pd1": {"Vzz_1e21_V_per_m2": 5.73, "asymmetry": 0.0, "isotope": "105Pd", "quadrupole_coupling_size_MHz": 91.5, "highest_NQR_line_MHz": 27.4}, "Pd2": {"Vzz_1e21_V_per_m2": 5.34, "asymmetry": 0.0, "isotope": "105Pd", "quadrupole_coupling_size_MHz": 85.2, "highest_NQR_line_MHz": 25.6}, "Pd3": {"Vzz_1e21_V_per_m2": 3.46, "asymmetry": 0.0, "isotope": "105Pd", "quadrupole_coupling_size_MHz": 55.1, "highest_NQR_line_MHz": 16.5}, "Pt": {"Vzz_1e21_V_per_m2": -6.74, "asymmetry": 0.0, "Vzz_axis": "along c"}, "Zn1": {"Vzz_1e21_V_per_m2": -2.14, "asymmetry": 0.0, "isotope": "67Zn", "quadrupole_coupling_size_MHz": 6.31, "highest_NQR_line_MHz": 1.89}, "Zn2": {"Vzz_1e21_V_per_m2": -1.16, "asymmetry": 0.0, "isotope": "67Zn", "quadrupole_coupling_size_MHz": 3.43, "highest_NQR_line_MHz": 1.03}}}, "ground_state": {"method": "r²SCAN", "program": "our DFT code", "energy_above_hull_meV_per_atom": 42, "magnetic_order": "none"}, "notes_on_the_results": {"notes": ["By Löwdin's projections in our DFT code, Pt's d orbitals hold 9.08 electrons, and dxy + dx²−y² − (dxz + dyz)/2 − dz² is −0.12, with z along the axis of Vzz. These counts move charge from anions to cations, so they compare only between sites with like neighbours, and to about 0.03 electron. A positive imbalance makes Vzz more positive, but uneven p orbitals, which aren't counted, often outweigh it.", "The gradient at Pd1, Pd2, Pd3 and Pt is what is left of large parts that cancel. In our repeats of gradients over 0.3 × 10²¹ V/m² that passed our other checks, our DFT code's and VASP's sizes differed by over a quarter at 3 of 36 sites of Pd.", "At Pd1, Pd2, Pd3, Zn1 and Zn2, a coarser mesh of k-points may change the gradient by up to a quarter, or by 0.04 × 10²¹ V/m² where it is small."]}, "run_times": {"this_property": ["Our DFT code, r²SCAN single point with electric field gradients (10 atoms, 2,904 k-points): 72 s on 4 vCPUs (Intel Xeon).", "Our DFT code, r²SCAN single point with electric field gradients on a coarser k-mesh as a check (10 atoms, 1,296 k-points): 34 s on 4 vCPUs (Intel Xeon).", "Our DFT code, r²SCAN single point (10 atoms, 576 k-points): 34 s on 4 vCPUs (Intel Xeon).", "Together these used 9.3 vCPU-minutes."]}}